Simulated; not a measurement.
{"formula": "AgBiS2", "space_group": "R-3m", "property": "point defect", "of": {"defect": "Dy on Bi's site"}, "method": {"name": "r²SCAN supercell at one k-point, searched from several starting structures in PBEsol, corrected for its size, and set against HSE06's band edges, with the 4f electrons of Dy held in the core, as many as Dy³⁺ has", "program": "VASP 6.6.1, with our DFT code for the band edges and the permittivity, and pydefect 0.10.1 for the correction", "known_error": "This sort of defect wasn't checked systematically, but donors' levels deeper than 0.1 eV were 0.4 eV from measured ones on average, and anion vacancies' 0.6 eV; any level at which the 4f shell of Dy gains or loses an electron is missing, and so is any charge that needs one; formation energies were 0.5 eV off for Schottky and Frenkel pairs, nearly all in halides, and a like calculation of neutral oxygen vacancies was 0.8 eV off."}, "notes": ["Charges from +2 to −2 were calculated, in a supercell of 48 atoms whose images lie 10.5 Å apart. There, at one mean-value k-point, away from Γ, VASP relaxed 16 defect structures with PBEsol, and then, with r²SCAN, the best at each charge that the defect held. A relaxation stops, often at its first step in the second functional, once it is predicted to gain under 4 meV more in the first or 8 meV in the second, and that gain is counted. One that runs out of steps may have up to 50 meV left. The size correction (after Kumagai and Oba) uses a static permittivity of 34 to 116 by axis.", "The 4f electrons of Dy are held in the core, so any band edge, level or trapping that they would bring is left out.", "An electron that might trap itself beside it wasn't sought. Only the nearest neighbours are listed, so longer bonds may be left out.", "The remaining notes are on the crystal's structure and ground state.", "A measured crystal that otherwise matches it is reported with a distortion to a lower symmetry, which the calculated one lacks.", "A real form can lie above another if it is made at high pressure or temperature. DFT can also misrank two forms, as r²SCAN puts rutile above anatase, and hcp Co above bcc.", "r²SCAN puts Cu's and Ag's filled d levels too high, so such a compound's gap is typically 0.6 to 1.1 eV too narrow, and can close.", "With spin–orbit coupling a gap in r²SCAN is usually too narrow, so it needn't be nearer the real one than the gap without."], "caution": "Some of these results are doubtful; see the notes after them.", "structure": {"cell": {"a": 4.027, "c": 19.014}, "sites": [["Ag", "3a", 0, 0, 0], ["Bi", "3b", 0, 0, 0.5], ["S", "6c", 0, 0, 0.2524]], "relaxed_in": "r²SCAN", "starting_structure": "a measured one from the Crystallography Open Database"}, "values": {"host_band_gap_eV": 1.11, "stable_charges": [0], "transition_levels": [], "formation_energy_with_fermi_level_at_valence_band_top_eV": {"0": 0.22}, "formation_energy_with_fermi_level_in_mid_gap_eV": 0.22, "growth_for_these_energies": {"favours_the_defect": "most", "chemical_potentials_from_elements_at_0_K_eV": {"Dy": -5.52, "Bi": -0.52}, "in_equilibrium_with": ["the phases into which the crystal would decompose, in its place", "solid Ag₂S from the Materials Project", "solid AgBi₃S₅ from the Materials Project", "solid DyAgS₂ (structure by analogy)"]}}, "ground_state": {"method": "r²SCAN", "program": "our DFT code", "energy_above_hull_meV_per_atom": 10, "magnetic_order": "none"}, "notes_on_the_results": {"notes": ["Aligned by the mean electrostatic potential, HSE06's valence-band top lies 0.33 eV below r²SCAN's, and its conduction-band bottom level with r²SCAN's, whose gap is 0.77 eV with the supercell's settings. These values leave out spin–orbit coupling, which narrows the ground state's gap by 0.42 eV. Unless it is said below, a deep level stays put while those edges move, so its depth changes by that edge's shift.", "The defect is neutral at every Fermi level, with no level in the gap.", "At a charge of 0, it has 6 S at 2.77 Å, where Bi had 6 S at 2.84 Å.", "These energies put the crystal 8 meV per atom above its competing phases of other formulas, which is within the functional's error, so it is taken as level with them, which narrows the chemical potentials' range or fixes them.", "With the Fermi level at the valence-band top, the formation energy is 1.25 eV at a charge of +2. By these runs that charge is never stable, and in a larger cell the defect may not keep it.", "The remaining notes are on the crystal's structure and ground state.", "The crystal's relaxation began in space group P-3m1 with 12 atoms in the primitive cell, and ended within 0.03 Å of the higher symmetry of space group R-3m.", "The crystal lies 10 meV per atom above another structure of this formula, one from our own calculations in space group P3_121."]}, "run_times": {"this_property": ["Our DFT code, r²SCAN single point (4 atoms, 108 k-points): 5 s on 4 vCPUs (AMD EPYC).", "Our DFT code, HSE06 single point with band energies (4 atoms, 196 k-points, bands at 6 k-points): 70 s on 16 vCPUs (AMD EPYC).", "Our DFT code, HSE06 single point (4 atoms, 196 k-points): 15 s on 16 vCPUs (AMD EPYC).", "Our DFT code, r²SCAN single point with band energies (4 atoms, 196 k-points, bands at 4 k-points): 6 s on 4 vCPUs (AMD EPYC).", "Our DFT code, r²SCAN DFPT Γ-point phonons, permittivity and Born charges with their ground state (4 atoms, 196 k-points, 784-point k-mesh for the density and further k-points of its own for the field's response): 71 s on 4 vCPUs (AMD EPYC).", "Our DFT code, r²SCAN DFPT Γ-point phonons with their ground state (4 atoms, 864 k-points): 16 s on 16 vCPUs (AMD EPYC).", "pydefect, finite-size charge corrections, 13 runs: 2 s each on 4 vCPUs, summing to 26 s.", "Its runs, timed or not, include those on the perfect crystal, and any on an element, but not those behind its hull of competing phases."]}}